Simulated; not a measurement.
{"formula": "La6In2Ge", "space_group": "P-62m", "property": "orbital make-up of the electronic states", "method": {"name": "r²SCAN, with Löwdin's projections of the states", "program": "our DFT code", "known_error": "In our tests on 61 crystals, our DFT code and VASP agreed within 0.05 eV on a centre and 1 point on a share nine times in ten, but another choice of orbitals often changes a share by 10 to 60% of itself, and typically moves a centre by 0.1 eV, or by 0.3 for an early metal's d and 0.7 for a metal's p."}, "notes": ["Our DFT code projects the states on free atoms' orbitals, made orthogonal by Löwdin's method, and our own script averages over energy, so counts and shares are approximate.", "A shell's centre is the mean energy of the middle 80% of its filled states, over all its element's atoms, and its marks are the means around their 10% and 90% points. Its count includes its share of the bonds, so a formally empty shell has one too.", "Energies are from the Fermi level, and states are counted down to −12 eV, or −17 for La 5d, In 5s, In 5p, Ge 4s and Ge 4p. A shell may have gaps between its marks, so its centre is a mean and needn't be a level. Weight in a distant band can pull a mark far out, and the centre too.", "Densities of states are of both spins, and are converged to about 5%, except beside narrow peaks and in dips. Those at the Fermi level are averaged over about 0.1 eV, so beside a steep edge they take in its tail.", "The rest of the states lies in shells that aren't named, such as most elements' outer s, or in no orbital, as between the atoms. Most metals' empty p shells aren't projected on, so their neighbours' counts and shares take in part of that weight.", "The d shell of La is wide enough to take in part of the neighbours' states, so its weight in the filled states and at the Fermi level can be too high.", "The f shell of La is empty in the free atom, so its count is mixed in from other states, and its weight in the filled states and at the Fermi level depends much on the projection.", "These states are calculated without spin–orbit coupling, which would split In 5p.", "The remaining notes are on the crystal's structure and ground state.", "r²SCAN can give a metal moments that are too large, or that the real one lacks, and can choose the wrong order."], "structure": {"cell": {"a": 8.71, "c": 4.565}, "sites": [["La", "3f", 0.2538, 0, 0], ["La", "3g", 0.6025, 0, 0.5], ["In", "2c", "1/3", "2/3", 0], ["Ge", "1b", 0, 0, 0.5]], "relaxed_in": "r²SCAN", "starting_structure": "a calculated one from the Alexandria database"}, "values": {"filled_shells": {"La 5d": {"electrons_per_atom": 2.1, "centre_eV": -1.22, "lower_mark_eV": -4.1, "upper_mark_eV": -0.3}, "La 4f": {"electrons_per_atom": 0.1, "centre_eV": -0.88, "lower_mark_eV": -2.7, "upper_mark_eV": -0.2}, "In 5s": {"electrons_per_atom": 1.2, "centre_eV": -5.13, "lower_mark_eV": -5.5, "upper_mark_eV": -4.1}, "In 5p": {"electrons_per_atom": 2.2, "centre_eV": -1.03, "lower_mark_eV": -2.2, "upper_mark_eV": -0.4}, "Ge 4s": {"electrons_per_atom": 1.4, "centre_eV": -7.97, "lower_mark_eV": -8.1, "upper_mark_eV": -7.7}, "Ge 4p": {"electrons_per_atom": 2.9, "centre_eV": -1.87, "lower_mark_eV": -2.5, "upper_mark_eV": -0.8}}, "states_at_the_fermi_level_per_eV_per_atom": 0.73, "mean_states_per_eV_per_atom_in_ranges_from_the_fermi_level": {"−1.5 to 0 eV": 1.05, "−0.3 to 0 eV": 0.76, "0 to 0.3 eV": 0.91, "0 to 1.5 eV": 1.2}, "shares_at_the_fermi_level_percent": {"La 5d": 68, "In 5p": 14, "La 4f": 7, "Ge 4p": 3, "In 5s": 1, "the rest": 8}, "states_at_the_fermi_level_per_eV_per_atom_of_its_element": {"La 5d": 0.74, "La 4f": 0.073, "In 5s": 0.023, "In 5p": 0.45, "Ge 4s": 0.023, "Ge 4p": 0.18}}, "ground_state": {"method": "r²SCAN", "program": "our DFT code", "energy_above_hull_meV_per_atom": 11, "magnetic_order": "ferromagnetic"}, "notes_on_the_results": {"notes": ["Within 1.5 eV of the Fermi level the density of states, per eV and atom and averaged over about 0.1 eV, is highest (2.05) at the upper end of that range. Within 1.5 eV of the Fermi level it is lowest (0.73) at the Fermi level."]}, "run_times": {"this_property": ["Our DFT code, r²SCAN single point with density of states (9 atoms, 200 k-points, 1,215-point k-mesh for the density of states, spin-polarised): 91 s on 16 vCPUs (AMD EPYC)."]}}